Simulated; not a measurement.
{"step": "SiH3N(CH3)2* → SiH2N(CH3)2* + H*", "covered_by": "Mo*, 24 in the cell, or 19.4 a nm²", "face": "tetragonal MoSi₂(112)", "about": "Part of a network of reactions for the thermal atomic layer deposition of MoSi2 on itself. The slab was cut from the crystal at rev-vdW-DF2's lattice (a = 3.215, c = 7.867 Å), and is 8.3 Å thick, with its lowest 57% of atoms held and Si outermost. In rev-vdW-DF2 it had the lowest surface energy of 19 endings of 9 low-index faces that aren't polar, each in its smallest cell, at chemical potentials midway between those of the film's equilibria with its two neighbouring solids. In rev-vdW-DF2's tests of this slab with Cl, CO and an adatom, a finer k-mesh than the energies' moved an energy of adsorption by up to 0.02 eV (1.8%), a wider cell (where the site was the same) by 0.03 eV (2.3%), and more held layers by 0.09 eV (7.4%), where the percentages are of those energies' mean size. Its outer atoms shift off their symmetric places, in patterns that lie within 0.02 eV a cell of one another. The film is taken to be this form of the crystal, though it may grow in another, or be amorphous.", "method": "Plane-wave PAW DFT in our DFT code. rev-vdW-DF2 made the structures and vibrations, from starts that learned potentials proposed, and r²SCAN+rVV10, optB88-vdW and RPBE are single points on those structures. optB88-vdW is close kin to rev-vdW-DF2, so their agreement shows little. RPBE has no dispersion, so it binds large fragments too weakly, to the slab and to each other. A star marks what is adsorbed. Energies are electronic, with no zero-point energy unless they say so. PET-MAD ran with D3 dispersion. The slab is Mo24Si60, with its lowest 48 atoms held, in a cell of 1.24 nm² by 27.5 Å, with a dipole correction. Its k-mesh is 2×2 shifted for structures and 3×3 for energies, which are extrapolated from a Gaussian smearing of 0.2 eV. Each energy had a search for lower electronic states. rev-vdW-DF2's also tested for a magnet, and the other methods have spin only where it found one. In a bond or a structure the slab's atoms are marked (s) and the layer's (l), and z is from the slab's highest atom under the layer alone. Atoms count as bonded within 1.22 times the sum of their covalent radii plus 0.1 Å, and hollows of different stacking aren't told apart. Wavenumbers are with the slab held still, so by the reduced mass the stretch of a bond to one of its atoms is too low, by up to about half where that atom is much the lighter. The layer is held still too, so the stretch of a heavy atom's bond to one of its light atoms can be several times too low. The layer serves as the surface. Its atoms stay near their places in the lowest arrangement found in which all touch the slab, and none of the slab's moves by over about 1.8 Å. Each energy is taken against that layer alone. Whatever the equation names is added to the whole layer. Whether such a layer would form, or last at a process's temperature, isn't tested here. Each reactant and product is at its lowest found, in a cell of its own with the whole layer.", "the_layer_alone_in_rev-vdW-DF2": {"copies_by_their_bonds": {"Mo to 1 Si": 9, "Mo to 2 Mo and 5 Si": 6, "Mo to 1 Mo and 2 Si": 3, "Mo to 1 Mo and 3 Si": 3, "Mo to 2 Si": 3}, "contacts_of_bonding_length_between_copies": {"Mo–Mo": 73}}, "search": "The learned potential PET-MAD began 18 scans and 40 guesses with the bonds half made, and refined the lowest. DFT tried 4 of its lowest paths, and a lower one may exist. Moves between sites are taken to be faster than the step.", "known_errors": ["Against 15 barriers of small molecules on Ru, Rh, Ir and NiAl, derived from measurements (three are those of functionals that match molecular beams, one of them RPBE), the mean absolute error was 0.41 eV (46% of the mean size) in rev-vdW-DF2, 0.50 (55%) in r²SCAN+rVV10, 0.35 (39%) in optB88-vdW and 0.16 (18%) in RPBE. On average rev-vdW-DF2 put the 7 from the gas 0.56 eV (77%) too low, the 5 splittings on the surface 0.29 eV (31%) too low and the 3 recombinations 0.28 eV (22%) too high. In rev-vdW-DF2, 29 differences between them of over 0.2 eV (0.87 on average) were 58% off, and 86% had the right sign. So rev-vdW-DF2 missed our pass mark (0.2 eV and 25%, with differences under 50% off and 85% right in sign). RPBE met it. Trends between faces are barely tested. No measured case had a halogen, a precursor or a large ligand, or was on Mo or a silicide.", "That check is of clean faces. Among spectators only two values were checked, water's binding among O on Ru and CO's barrier to burning among O on Rh (with 0.44 of a layer, against the measured 0.5), and the mean absolute error was 0.18 eV (20% of the mean size) in rev-vdW-DF2, 0.33 (37%) in r²SCAN+rVV10, 0.18 (21%) in optB88-vdW and 0.27 (30%) in RPBE. These are too few for a pass.", "A lower arrangement may exist. A fragment that is no step's reactant has seldom had such a start.", "Of 161 random states and tops on covered faces, a search twice as long from another seed found one lower by over 0.1 eV for 29 (18%), by 1.12 eV at most, and only a higher one for 25. It found one for 1 of the 2 that had none.", "In 14 random cases with no spin in the narrower cells, VASP's r²SCAN+rVV10 gave the saddles' heights over their two ends within 0.008 eV of this program's on average (1.0% of their mean size), and 0.04 eV at worst."], "outcome": "On the lowest proposed path DFT found no saddle, and its start relaxed straight to the products. The top is no stationary point: DFT relaxed it with its reacting coordinates held where PET-MAD's path was highest, and with springs on any other bond within the adsorbate that was about to part.", "top_above_the_reactants_eV": {"covered": {"rev-vdW-DF2": 0.44, "r²SCAN+rVV10": 0.39, "optB88-vdW": 0.55, "RPBE": 0.69, "range": "0.30 eV, 58% of their mean size (0.16 eV without RPBE)"}, "clean": {"rev-vdW-DF2": 0.41, "r²SCAN+rVV10": 0.48, "optB88-vdW": 0.47, "RPBE": 0.45}}, "top_above_the_free_molecule_eV": {"covered": {"rev-vdW-DF2": -3.31, "r²SCAN+rVV10": -3.67, "optB88-vdW": -3.09, "RPBE": -2.02, "range": "1.65 eV, 55% of their mean size (0.58 eV without RPBE)", "signs": "agree"}, "clean": {"rev-vdW-DF2": -0.87, "r²SCAN+rVV10": -0.9, "optB88-vdW": -0.84, "RPBE": 0.22}}, "rates": {"about": "By transition-state theory, at kT/h over the highest in free energy of the top and the two sides, with no tunnelling, diffusion or count of equivalent paths. Where two fragments meet, a constant is per site, and is to be multiplied by both coverages. The adsorbate's atoms vibrate harmonically on a rigid slab, with imaginary modes and those under 50 cm⁻¹ raised to that, which understates the entropy of what is loosely bound. They leave out the layer's own vibrations and the entropy of its arrangements. The products apart have no energy here, so no rise to them is counted.", "°C": [200, 300, 400], "forward": {"rev-vdW-DF2_zero_point_change_to_the_top_eV": -0.11, "rev-vdW-DF2_prefactor_over_the_top_at_300_°C_per_s": "7.4e+12", "log10_rate_constant_per_s": {"rev-vdW-DF2": [9.3, 10.0, 10.4], "r²SCAN+rVV10": [9.8, 10.4, 10.8], "optB88-vdW": [8.0, 8.9, 9.6], "RPBE": [6.6, 7.8, 8.6], "range": [3.2, 2.6, 2.2], "range_without_RPBE": [1.8, 1.5, 1.2]}}, "from_the_gas": {"about": "Of an ideal gas that is trapped at every collision, and then either leaves or takes this step, on 15 sites a nm².", "collisions_per_site_and_s_at_10_Pa": [9300.0, 8500.0, 7800.0], "log10_chance_per_collision": {"rev-vdW-DF2": [0.0, 0.0, 0.0], "r²SCAN+rVV10": [0.0, 0.0, 0.0], "optB88-vdW": [0.0, 0.0, 0.0], "RPBE": [0.0, 0.0, 0.0], "range": [0.0, 0.0, 0.0], "range_without_RPBE": [0.0, 0.0, 0.0]}}}, "in_rev-vdW-DF2": {"apart": {"SiH3N(CH3)2*": "N to 1 Mo; Si to 4 Mo; H to 1 Mo (×2)", "H*": "H to 3 Mo"}, "along_the_path": {"top": {"eV_against_the_top_on_the_structures_mesh": 0.0, "parting_Si10–H12_Å": 2.17, "bonded": "N to 1 Mo; Si to 5 Mo; H to 1 Mo (×3)"}, "after": {"eV_against_the_top_on_the_structures_mesh": -1.51, "parting_Si10–H12_Å": 3.91, "bonded": "N to 1 Mo; Si to 5 Mo; H to 2 Mo; H to 3 Mo; H to 1 Mo"}}, "at_the_top": {"bonds_to_the_slab_Å": {"N5–Mo(l)": [2.31], "Si10–Mo(l)": [2.48, 2.56, 2.61, 2.67, 2.67], "H11–Mo(l)": [1.81], "H12–Mo(l)": [1.79], "H13–Mo(l)": [1.88]}, "own_bonds_Å": {"C1–N5": 1.48, "N5–C6": 1.48, "N5–Si10": 1.85, "Si10–H11": 1.77, "Si10–H13": 1.75}, "bader_charge_e": -0.85, "bader_charges_e": {"C1": 0.29, "N5": -1.35, "C6": 0.29, "Si10": 1.21}, "work_function_eV": {"the_layer_alone": 4.26, "with_it": 4.16}, "wavenumbers_cm-1": "294i 92 116 146 201 210 238 256 299 365 390 411 479 541 561 696 831 851 905 1010 1073 1107 1126 1204 1374 1383 1405 1416 1422 1432 1441 1541 1600 2880 2891 2940 2956 3004 3027", "structure_Å": "C1 0.00 0.00 4.91; H2 -0.47 1.00 4.88; H3 -0.64 -0.71 4.37; H4 0.10 -0.33 5.96; N5 1.33 0.07 4.28; C6 2.14 1.07 5.02; H7 2.24 0.78 6.08; H8 1.62 2.04 4.98; H9 3.14 1.19 4.58; Si10 2.10 -1.53 3.75; H11 3.62 -0.72 4.14; H12 2.94 -3.32 4.64; H13 0.69 -2.45 4.25; Mo(l) 1.50 0.39 1.99; Mo(l) 3.49 -3.54 2.95; Mo(l) 0.57 -3.42 2.65; Mo(l) 2.07 -1.97 1.18; Mo(l) 4.21 -1.18 2.49"}}, "notes": ["SiH3N(CH3)2* is bound differently on the clean face (N to 1 Si), so the two faces' values are of unlike states.", "Past the top further bonds part, to give SiHN(CH3)2* + 2 H*, so the path doesn't end at the equation's products."], "doubts": ["Some of these results are doubtful; see the notes after them."], "notes_on_the_results": {"doubts": ["SiH3N(CH3)2* moves distant atoms of the slab or the layer by up to 1.3 Å, so its energy may include a change of the face itself.", "In rev-vdW-DF2 2 of 5 starts of SiH3N(CH3)2* didn't stay as they were. The lowest of those became SiHN(CH3)2* + 2 H*, 1.08 eV below the given state, which may be short-lived.", "On PET-MAD 64 of 112 starts of SiH3N(CH3)2* broke up, so it may split as it lands. Its state is only the lowest that stayed whole.", "In rev-vdW-DF2 1 of 5 starts of H* didn't stay as they were. The lowest of those moved an atom of the surface by 1.9 Å, 0.84 eV below the given state, which may be short-lived.", "The top moves an atom of the slab or the layer by 1.31 Å, so it doesn't simply lie on the face as that was cut."]}, "run_times": ["a search for a fragment's layers with the learned potential PET-MAD (112 atoms): 2,851 s on 16 vCPUs (AMD EPYC).", "anneals by molecular dynamics, and relaxations with a learned potential, and not DFT (108 atoms): 99 s on one shared H100.", "relaxations with a learned potential, and not DFT (108 atoms): 1 s on one shared H100.", "rev-vdW-DF2 relaxation of a slab in our DFT code, 5 runs (108 atoms): 120 to 513 s each on 16 vCPUs (AMD EPYC, Intel Xeon).", "rev-vdW-DF2 single point on a slab in our DFT code, with a search for lower electronic states, 4 runs (108 to 121 atoms): 69 to 727 s each on 16 vCPUs (AMD EPYC, Intel Xeon).", "a search for a fragment's poses with the learned potential PET-MAD (121 atoms): 2,975 s on 16 vCPUs (Intel Xeon).", "a search for a step's saddles with the learned potential PET-MAD (121 atoms): 3,261 s on 16 vCPUs (AMD EPYC).", "rev-vdW-DF2 search for a saddle and its ends in our DFT code, with the learned potential PET-MAD choosing the steps (121 atoms): 11,188 s on 16 vCPUs (Intel Xeon).", "r²SCAN+rVV10 single point on a slab in our DFT code, with a search for lower electronic states, 2 runs (108 to 121 atoms): 256 to 331 s each on 16 vCPUs (AMD EPYC, Intel Xeon).", "optB88-vdW single point on a slab in our DFT code, with a search for lower electronic states, 2 runs (108 to 121 atoms): 57 to 135 s each on 16 vCPUs (AMD EPYC, Intel Xeon).", "RPBE single point on a slab in our DFT code, with a search for lower electronic states, 2 runs (108 to 121 atoms): 129 to 173 s each on 16 vCPUs (Intel Xeon).", "rev-vdW-DF2 force constants of an adsorbate by finite differences in our DFT code, 3 runs (121 atoms): 393 to 706 s each on 16 vCPUs (AMD EPYC)."]}